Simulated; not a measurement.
{"formula": "MgB7", "space_group": "Imma", "property": "point defect", "of": {"defect": "C on B's site", "site": ["B", "8h", 0, 0.1411, 0.3843]}, "method": {"name": "HSE06 supercell at one k-point, with the atoms held where r²SCAN left them after a search in PBEsol, and corrected for its size", "program": "VASP 6.6.1, with our DFT code for the band gap and the permittivities, and pydefect 0.10.1 for the correction", "known_error": "Twenty donors' levels were 0.13 eV from measured ones on average, but the eight deeper than 0.1 eV were 0.3 off and the worst 1.2."}, "notes": ["Charges from +1 to −1 were calculated, in a supercell of 128 atoms whose images lie 10.1 Å apart. There, at one mean-value k-point, away from Γ, VASP relaxed eleven defect structures with PBEsol, and then, with r²SCAN, the best at each charge that the defect held. A relaxation stops, often at its first step in the second functional, once it is predicted to gain under 4 meV more in the first or 8 meV in the second, and that gain is counted. One that runs out of steps may have up to 50 meV left. The size correction (after Kumagai and Oba) uses a static permittivity of 12 to 63 by axis. Of three sites it is on the one that is lowest at a charge of +1, by 1.17 and 1.51 eV in PBEsol. Its other charges were started only there, and on another site its levels may differ. Of the five sites that B has, only three were calculated.", "Only the nearest neighbours are listed, so longer bonds may be left out.", "The remaining notes are on the crystal's structure and ground state.", "The gap in r²SCAN is typically 20 to 30% too narrow, by our tests."], "caution": "Some of these results are doubtful; see the notes after them.", "values": {"host_band_gap_eV": 2.16, "stable_charges": [1, 0], "transition_levels": [{"charges": "+1/0", "above_valence_band_eV": null, "below_conduction_band_eV": null}]}, "structure": {"cell": {"a": 5.957, "b": 10.437, "c": 8.1}, "sites": [["Mg", "4c", 0.25, 0.25, 0.25], ["Mg", "4e", 0, 0.25, 0.6347], ["B", "8h", 0, 0.0825, 0.1761], ["B", "8h", 0, 0.1411, 0.3843], ["B", "8h", 0, 0.1662, 0.9755], ["B", "16j", 0.1557, 0.0637, 0.8368], ["B", "16j", 0.2468, 0.078, 0.0447]], "relaxed_in": "r²SCAN", "starting_structure": "a measured one from the Crystallography Open Database"}, "ground_state": {"method": "r²SCAN", "program": "our DFT code", "energy_above_hull_meV_per_atom": 0, "magnetic_order": "none"}, "notes_on_the_results": {"notes": ["VASP then ran HSE06 on three of the defect's structures and on the perfect cell, with the atoms held. Those are the states that were stable in r²SCAN or might become so, and the hybrid hasn't tested any other charge. The valence-band top is the perfect cell's highest level, moved by r²SCAN's step from its k-point to the true top, and the gap of 2.2 eV is HSE06's by our DFT code.", "A carrier is widely spread in the hybrid. In so small a cell its exchange with itself and the size correction then make its level too deep, so that isn't settled.", "As the Fermi level rises through the gap, the defect's charge goes from +1 to 0. (+1/0) isn't settled, and came out 2.09 eV above the valence-band top and 0.07 eV below the conduction-band bottom. No negative state was found to be stable in the gap (though the crossing (0/−1) lies only 0.18 eV inside the conduction band).", "Counting from the valence-band top, the study from r²SCAN's energies, in the same gap, has (+1/0) at 2.11 eV.", "At a charge of +1, it has 3 B at 1.68 to 1.70 Å, where B had 3 B at 1.74 to 1.79 Å. At a charge of 0, with one unpaired electron and 52% of the atoms' spin on one B and one C, it has 3 B at 1.64 Å, where B had 3 B at 1.74 to 1.79 Å.", "At a charge of 0 a carrier has a wide orbital, which in so small a cell gains up to 0.13 eV too much by exchange with itself, so it may be bound that much less."]}, "run_times": {"this_property": ["Our DFT code, r²SCAN single point (32 atoms, 45 k-points): 5 s on 4 vCPUs (AMD EPYC).", "Our DFT code, HSE06 single point with band energies (32 atoms, 45 k-points, bands at 7 k-points): 78 s on 16 vCPUs (AMD EPYC).", "Our DFT code, r²SCAN single point with band energies (32 atoms, 75 k-points, bands at 4 k-points): 11 s on 4 vCPUs (Intel Xeon).", "Our DFT code, r²SCAN DFPT Γ-point phonons, permittivity and Born charges with their ground state (32 atoms, 72 k-points, further k-points of its own for the field's response): 1.8 min on 16 vCPUs (AMD EPYC).", "Our DFT code, r²SCAN DFPT Γ-point phonons with their ground state (32 atoms, 256 k-points): 62 s on 16 vCPUs (AMD EPYC).", "pydefect, finite-size charge corrections, 12 runs: 3 to 4 s each on 4 vCPUs (AMD EPYC), summing to 38 s.", "Its runs, timed or not, include those on the perfect crystal, and the semilocal search for the defect's structures."]}}